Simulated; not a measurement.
{"material": "amorphous SiO₂/largely crystalline HfO₂ with an oxide layer of 50% Dy and 50% Lu", "family": "dipole layers between amorphous silica and largely crystalline hafnia", "design": {"dopant": "Lu", "codopant": "Dy", "share": 50}, "added_cations_1e14_per_cm2": {"Dy": 3.63, "Lu": 3.63}, "method": "Learned potentials made this structure. NEP89 quenched the two films, and PET-MAD relaxed them, and then, with every mass set to 25 u, melted the middle of the stack at 5000 K, held it at 3200 K for 4.5 ps, cooled it to 1400 K in 9 ps and then to 100 K, and relaxed it. r²SCAN in our DFT code at 500 eV (PAW, Γ point, dipole correction) then relaxed it for up to 12 steps, towards 0.12 eV/Å. Atoms tagged 0 stayed where the potentials put them, and those tagged 2 moved as one body. The undoped stacks' and crystalline oxides' values were calculated beforehand in our DFT code, with the same PAW files. A threshold shift is the vacuum step of a blank, which is the same stack with a layer of HfO₂, less this stack's. The learned potential is poor for open 4f shells, so it melted Y in place of Dy, and only the DFT relaxation tells the two apart. There Dy is trivalent, with its 4f electrons held in the core, so their levels are left out of the gap.", "check_against_measurements": "This method missed its check: for six elements, differences between mean shifts were 0.32 V off, where 0.25 was allowed and predicting no change gives 0.44. That supports a large change's direction, and not its size. The other quantities are unchecked. Measured with Dy alone, in other stacks: about −0.25 V from a 1 nm cap, of which an unknown share reached the interface (Van Elshocht et al., Journal of Vacuum Science and Technology B 27, 209, 2009). No measured shift was compared for Lu.", "limits": "There is no silicon channel, gate metal or fixed charge, and the layer was put at the interface by hand. The potentials have no explicit long-range electrostatics. PET-MAD's energies favour large dipoles more than r²SCAN's do, so it probably exaggerates differences between layers. The slab's free faces can set its gap. The melt's height is fixed by an assumed volume for each oxide, which the added thickness mostly repeats.", "note": "This is one small glass. Its step scatters from glass to glass by 0.6 to 1.2 V, depending on the layer, so only the mean of many is a prediction. A state's shares are as our DFT code divides it among the atoms, and another division would give other shares.", "caution": "Some of these results are doubtful; see the notes after them.", "zero_of_the_shifts": "The blank only adds HfO₂ to HfO₂, which should shift nothing, yet its vacuum step lies 0.26 ± 0.05 V from that of the stack with no layer, for an unknown cause. So the zero of these shifts is unsure by about that much, and those from the blank were mostly more negative than the measured ones.", "threshold_shift_of_all_cells_V": {"mean": -0.386, "standard_error": 0.072, "cells": 128, "mean_from_the_stack_with_no_layer": -0.121}, "r2SCAN": {"vacuum_step_hafnia_less_silica_eV": -1.073, "slab_gap_eV": 4.054, "highest_filled_state_shares": {"O": 0.92, "Si": 0.0, "Hf": 0.03, "Dy": 0.0, "Lu": 0.05}, "lowest_empty_state_shares": {"O": 0.59, "Si": 0.05, "Hf": 0.08, "Dy": 0.17, "Lu": 0.11}, "threshold_shift_V": 0.097, "largest_force_left_eV_per_angstrom": 0.193, "dopants": {"Dy": {"effective_coordination_number": 5.39, "oxygen_bond_angstrom": 2.271, "share_of_its_oxygens_on_Si": 0.61, "share_of_its_oxygens_on_Hf": 0.35}, "Lu": {"effective_coordination_number": 4.39, "oxygen_bond_angstrom": 2.153, "share_of_its_oxygens_on_Si": 0.53, "share_of_its_oxygens_on_Hf": 0.47}}, "Si_O_Si_bridges": 42, "oxygens_on_one_Si": 12, "O_O_bonds": 0}, "structure_from_the_learned_potentials": {"cell_angstrom": [10.5, 10.5, 29.0], "elements": "O O O O O O Si O Si Si Si O O O O O Si Si Si O O O O O O Si Si Si O O O Si O O O O Si O O O O Si O O O O Si Si O O Si Si O O Si O O O O O Si Si Si Si O O O Si O O O Si O O Hf O O Hf O Hf O O O Hf O Hf O O O O Hf O Hf Hf Hf Hf O O O O O O Hf O O O Hf O Hf O O O O Hf O O Hf Hf O O O Hf O O Hf O Hf O O O Hf Hf O O O Hf Hf O O O O Hf O O Dy O O Lu Lu O O O O O Dy O O O Dy O Dy Lu O Lu", "tags": "10111001101101000101001001100010000101111001000010001111001111100101010121112212222122111221211121121122211112112222121221122112211122122111222111111111111111111111", "positions_angstrom": [[8.072, 2.416, 10.127], [5.072, 6.774, 6.422], [5.957, 5.95, 9.813], [9.771, 7.678, 13.143], [2.236, 8.63, 11.441], [7.881, 7.636, 6.084], [1.552, 8.604, 6.427], [5.715, 8.493, 10.817], [4.349, 5.513, 9.679], [4.148, 9.952, 6.259], [8.074, 1.094, 11.272], [1.751, 6.066, 12.085], [2.979, 3.093, 6.329], [4.375, 2.263, 12.577], [3.766, 5.393, 8.151], [9.77, 1.144, 8.516], [4.413, 2.364, 6.56], [5.691, 8.686, 12.456], [8.202, 1.289, 8.92], [4.076, 4.138, 10.509], [1.189, 4.68, 7.911], [5.832, 3.13, 6.252], [1.64, 0.678, 12.249], [2.469, 7.542, 7.291], [9.342, 5.638, 5.363], [2.111, 7.113, 10.881], [5.516, 1.169, 12.972], [9.357, 4.074, 5.81], [6.7, 7.83, 8.276], [0.802, 9.751, 7.29], [1.11, 6.785, 9.669], [0.252, 5.694, 8.772], [4.373, 0.968, 5.712], [9.897, 6.681, 7.771], [2.63, 5.498, 5.828], [8.033, 7.316, 10.747], [3.447, 0.871, 8.714], [6.182, 1.444, 14.419], [0.782, 10.03, 9.958], [6.264, 3.956, 11.91], [7.304, 8.759, 12.862], [7.42, 2.819, 6.532], [1.883, 1.278, 8.53], [3.958, 4.786, 13.076], [0.444, 3.66, 5.722], [4.423, 2.023, 8.149], [1.805, 4.212, 6.454], [0.62, 0.262, 8.53], [6.619, 4.673, 14.755], [3.784, 10.035, 7.852], [9.432, 7.019, 6.231], [6.34, 7.835, 6.698], [6.587, 1.084, 11.814], [9.807, 4.896, 9.774], [6.613, 7.488, 9.884], [3.605, 6.742, 10.38], [8.34, 2.939, 5.124], [7.462, 1.465, 7.465], [5.016, 7.522, 13.284], [3.389, 0.335, 10.27], [4.718, 3.771, 11.986], [8.349, 7.557, 12.44], [2.391, 5.258, 13.32], [3.541, 6.37, 6.877], [8.438, 3.956, 7.208], [7.934, 0.056, 9.953], [2.795, 9.296, 5.554], [8.079, 4.938, 14.034], [5.598, 9.187, 6.134], [9.284, 1.137, 12.259], [0.24, 7.899, 5.688], [2.018, 10.213, 11.035], [7.65, 3.019, 21.858], [2.454, 6.232, 14.626], [2.287, 6.514, 19.816], [6.238, 4.741, 19.968], [7.649, 10.02, 21.858], [3.811, 1.265, 22.355], [8.725, 1.31, 20.168], [1.146, 6.514, 23.45], [7.693, 1.267, 23.815], [10.178, 6.516, 22.056], [10.177, 3.016, 22.058], [7.376, 3.045, 19.739], [2.44, 4.765, 23.826], [1.146, 3.014, 23.451], [9.023, 5.528, 15.172], [6.263, 8.251, 19.84], [5.991, 3.058, 18.042], [7.693, 4.767, 23.813], [6.4, 3.014, 23.445], [3.374, 2.994, 18.268], [9.063, 4.765, 22.342], [2.045, 2.964, 19.762], [4.764, 4.78, 18.485], [7.329, 10.005, 19.753], [10.5, 1.265, 23.871], [1.036, 8.113, 19.524], [1.007, 4.896, 19.652], [5.254, 1.264, 23.876], [0.768, 2.89, 18.041], [4.594, 1.307, 16.444], [1.146, 10.014, 23.451], [10.499, 4.766, 23.872], [2.4, 6.518, 21.869], [3.467, 1.263, 20.194], [10.035, 4.684, 18.258], [3.534, 4.759, 20.205], [4.7, 1.238, 18.484], [10.176, 10.014, 22.059], [0.704, 5.194, 16.719], [8.707, 3.106, 18.192], [4.924, 10.015, 22.063], [6.4, 6.514, 23.444], [2.441, 1.268, 23.827], [5.253, 8.264, 23.876], [4.82, 8.186, 18.363], [9.063, 1.265, 22.343], [3.527, 9.971, 18.304], [2.398, 3.019, 21.867], [7.651, 6.519, 21.858], [7.473, 6.476, 19.704], [3.481, 6.497, 18.227], [2.441, 8.267, 23.824], [3.812, 8.264, 22.353], [0.952, 1.246, 19.973], [9.937, 8.38, 18.318], [5.253, 4.764, 23.876], [7.692, 8.266, 23.812], [6.028, 10.03, 17.955], [2.118, 10.026, 19.708], [9.9, 1.312, 18.413], [10.499, 8.264, 23.873], [4.924, 3.015, 22.063], [10.434, 8.298, 16.325], [6.4, 10.014, 23.445], [9.064, 8.265, 22.342], [6.036, 6.407, 18.13], [6.214, 1.267, 19.88], [3.526, 8.24, 20.21], [4.925, 6.514, 22.061], [3.811, 4.764, 22.354], [2.398, 10.021, 21.868], [8.776, 4.766, 20.175], [2.04, 3.508, 16.17], [8.716, 9.961, 18.335], [9.018, 6.523, 18.239], [0.479, 2.124, 13.195], [0.184, 6.696, 14.985], [8.859, 3.85, 13.095], [7.72, 6.096, 12.871], [4.87, 8.158, 16.278], [4.296, 4.446, 16.314], [0.799, 10.195, 18.017], [8.141, 4.58, 11.058], [5.016, 10.084, 13.108], [9.528, 1.024, 16.465], [1.347, 1.662, 15.105], [5.624, 10.11, 15.713], [8.779, 8.23, 20.2], [4.75, 6.303, 15.004], [5.859, 3.046, 15.876], [1.511, 3.98, 13.753], [0.535, 10.396, 15.903]]}, "structure_after_r2SCAN": {"cell_angstrom": [10.5, 10.5, 29.0], "elements": "O O O O O O Si O Si Si Si O O O O O Si Si Si O O O O O O Si Si Si O O O Si O O O O Si O O O O Si O O O O Si Si O O Si Si O O Si O O O O O Si Si Si Si O O O Si O O O Si O O Hf O O Hf O Hf O O O Hf O Hf O O O O Hf O Hf Hf Hf Hf O O O O O O Hf O O O Hf O Hf O O O O Hf O O Hf Hf O O O Hf O O Hf O Hf O O O Hf Hf O O O Hf Hf O O O O Hf O O Dy O O Lu Lu O O O O O Dy O O O Dy O Dy Lu O Lu", "tags": "10111001101101000101001001100010000101111001000010001111001111100101010121112212222122111221211121121122211112112222121221122112211122122111222111111111111111111111", "positions_angstrom": [[8.056, 2.352, 10.179], [5.072, 6.774, 6.422], [5.913, 5.862, 9.749], [9.629, 7.66, 13.026], [2.22, 8.602, 11.42], [7.881, 7.636, 6.084], [1.552, 8.604, 6.427], [5.609, 8.401, 10.708], [4.293, 5.464, 9.67], [4.148, 9.952, 6.259], [7.871, 0.95, 11.228], [1.572, 5.99, 11.896], [2.979, 3.093, 6.329], [4.171, 2.198, 12.41], [3.766, 5.393, 8.151], [9.77, 1.144, 8.516], [4.413, 2.364, 6.56], [5.511, 8.536, 12.341], [8.202, 1.289, 8.92], [3.951, 4.061, 10.401], [1.189, 4.68, 7.911], [5.832, 3.13, 6.252], [1.51, 0.677, 12.124], [2.469, 7.542, 7.291], [9.342, 5.638, 5.363], [2.069, 7.101, 10.82], [5.249, 1.026, 12.736], [9.357, 4.074, 5.81], [6.7, 7.83, 8.276], [0.802, 9.751, 7.29], [1.12, 6.836, 9.563], [0.252, 5.694, 8.772], [4.373, 0.968, 5.712], [9.897, 6.681, 7.771], [2.63, 5.498, 5.828], [7.911, 7.162, 10.744], [3.447, 0.871, 8.714], [5.839, 1.227, 14.214], [0.768, 9.964, 9.91], [6.095, 3.945, 11.832], [7.115, 8.652, 12.784], [7.42, 2.819, 6.532], [1.883, 1.278, 8.53], [3.704, 4.687, 12.95], [0.444, 3.66, 5.722], [4.423, 2.023, 8.149], [1.805, 4.212, 6.454], [0.62, 0.262, 8.53], [6.297, 4.458, 14.598], [3.784, 10.035, 7.852], [9.432, 7.019, 6.231], [6.34, 7.835, 6.698], [6.335, 1.008, 11.591], [9.789, 4.908, 9.783], [6.541, 7.406, 9.834], [3.581, 6.685, 10.41], [8.34, 2.939, 5.124], [7.462, 1.465, 7.465], [4.887, 7.382, 13.208], [3.376, 0.304, 10.258], [4.548, 3.717, 11.894], [8.185, 7.46, 12.416], [2.145, 5.176, 13.153], [3.541, 6.37, 6.877], [8.438, 3.956, 7.208], [7.857, 0.004, 9.855], [2.795, 9.296, 5.554], [7.785, 4.653, 13.964], [5.598, 9.187, 6.134], [8.993, 0.808, 12.305], [0.24, 7.899, 5.688], [1.988, 10.178, 10.988], [6.582, 2.835, 21.242], [2.126, 6.194, 14.408], [1.22, 6.278, 19.181], [5.238, 4.622, 19.409], [6.582, 9.836, 21.243], [2.744, 1.081, 21.74], [7.712, 1.139, 19.512], [0.078, 6.33, 22.835], [6.626, 1.083, 23.2], [9.11, 6.332, 21.441], [9.11, 2.832, 21.443], [6.435, 2.883, 19.152], [1.373, 4.581, 23.211], [0.079, 2.83, 22.835], [8.756, 4.996, 15.222], [5.266, 8.03, 19.236], [5.02, 2.836, 17.631], [6.626, 4.582, 23.198], [5.333, 2.83, 22.83], [2.416, 2.834, 17.757], [7.996, 4.581, 21.727], [0.968, 2.811, 19.179], [3.806, 4.611, 17.97], [6.338, 9.835, 19.16], [9.432, 1.08, 23.256], [0.03, 7.945, 18.941], [-0.078, 4.678, 19.097], [4.186, 1.08, 23.261], [-0.222, 2.719, 17.375], [3.743, 1.211, 15.907], [0.079, 9.83, 22.836], [9.432, 4.582, 23.257], [1.332, 6.334, 21.254], [2.41, 1.079, 19.607], [9.092, 4.537, 17.453], [2.471, 4.579, 19.618], [3.728, 1.078, 17.998], [9.108, 9.83, 21.444], [0.353, 5.155, 16.538], [7.7, 2.95, 17.496], [3.857, 9.83, 21.448], [5.333, 6.329, 22.829], [1.373, 1.084, 23.212], [4.186, 8.079, 23.26], [3.767, 8.067, 17.879], [7.996, 1.081, 21.728], [2.533, 9.82, 17.726], [1.331, 2.835, 21.252], [6.583, 6.334, 21.242], [6.505, 6.291, 19.063], [2.594, 6.337, 17.719], [1.374, 8.083, 23.209], [2.745, 8.08, 21.738], [-0.096, 1.085, 19.343], [8.954, 8.231, 17.748], [4.186, 4.58, 23.26], [6.625, 8.082, 23.197], [5.039, 9.919, 17.496], [1.08, 9.865, 19.09], [8.893, 1.148, 17.724], [9.432, 8.079, 23.257], [3.857, 2.83, 21.448], [9.632, 8.04, 15.85], [5.333, 9.829, 22.83], [7.996, 8.08, 21.727], [5.135, 6.179, 17.382], [5.197, 1.082, 19.41], [2.466, 8.078, 19.617], [3.857, 6.33, 21.446], [2.744, 4.58, 21.739], [1.331, 9.836, 21.253], [7.758, 4.569, 19.529], [1.411, 3.252, 15.801], [7.698, 9.78, 17.694], [8.076, 6.362, 17.635], [0.128, 2.101, 12.838], [-0.093, 6.428, 14.804], [8.621, 3.671, 12.937], [7.665, 5.979, 12.932], [3.919, 8.109, 15.854], [3.612, 4.232, 15.853], [-0.21, 10.04, 17.376], [8.001, 4.574, 10.963], [4.732, 9.943, 12.821], [8.511, 0.823, 15.804], [0.57, 1.48, 14.748], [4.8, 9.971, 15.314], [7.761, 8.064, 19.59], [4.379, 6.181, 14.955], [5.235, 2.846, 15.521], [1.178, 3.937, 13.537], [-0.516, 10.171, 15.171]]}, "notes_on_the_results": {"known_limit": "Where our DFT code holds a lanthanide's 4f shell in the core, it uses pslibrary's PAW files with an added f projector. That projector was set by agreement with VASP, so a repeat in VASP isn't wholly independent. "}, "run_times": ["melt and quench of 2 cells with the learned potential PET-MAD, 64 runs (164 atoms): 3,044 to 5,144 s each on 4 vCPUs (AMD EPYC).", "r²SCAN relaxation in our DFT code, 128 runs (164 atoms): 127 to 1,263 s each on 16 vCPUs (AMD EPYC, Intel Xeon).", "HSE06 single point in our DFT code, 4 runs (164 atoms): 567 to 900 s each on 16 vCPUs (AMD EPYC)."]}